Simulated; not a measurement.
{"formula": "Ba2FeScO5", "space_group": "P2_1/m", "property": "electronic permittivity and Born charges", "method": {"name": "HSE06 perturbation theory, with the ions held, on the structure from r²SCAN+U (U = 2.5 eV on Fe), in its magnetic order and averaged over that order's domains", "program": "dft", "known_error": "In our tests of HSE06 on 15 magnetic insulators, beside four in which it gave no value or didn't finish, the electronic permittivity was typically 6% from the measured one, and no crystal's mean error was much over 10%, except in two compounds of Eu, whose values were 20 and 51% too high."}, "notes": ["The indices and the reflectance, at normal incidence, hold well below the gap and above the vibrations, and the polarisability is by Clausius and Mossotti's relation. A single permittivity is a mean over directions, and the single index and the reflectance follow from the mean electronic permittivity. The principal indices are listed lowest first, and the birefringence is their spread.", "Tensors have x along a and y in the plane of a and b, and a Born tensor is that of the atom at its site's listed position, with a row for each direction of the field. An element's sites are numbered in the structure's order.", "The structure's stability wasn't tested in HSE06.", "The remaining notes are on the crystal's structure and ground state.", "In our tests on oxides, the gap in r²SCAN with a U missed measured ones by 0.5 eV on average, and was about as often too wide as too narrow.", "r²SCAN+U can choose the wrong magnetic order, or give one to a crystal that really has none."], "values": {"electronic_permittivity": 4.01, "refractive_index": 2.0, "principal_refractive_indices": [1.993, 2.003, 2.013], "birefringence": 0.021, "reflectance_below_the_gap": 0.112, "electronic_polarisability_Å3_per_formula_unit": 16.7, "electronic_permittivity_tensor": [[3.97, 0, 0], [0, 4.01, 0], [0, 0, 4.05]], "born_charges_e": [{"site": "Ba1", "mean": 2.69, "tensor": [[2.62, 0, -0.31], [0, 2.7, 0], [-0.19, 0, 2.74]]}, {"site": "Ba2", "mean": 2.7, "tensor": [[2.9, 0, -0.09], [0, 2.7, 0], [-0.24, 0, 2.49]]}, {"site": "Fe", "mean": 2.69, "tensor": [[2.47, 0, 0.39], [0, 2.46, 0], [0.32, 0, 3.14]]}, {"site": "Sc", "mean": 4.28, "tensor": [[4.2, 0, -0.2], [0, 4.59, 0], [-0.06, 0, 4.06]]}, {"site": "O1", "mean": -2.79, "tensor": [[-2.77, -0.74, 0.47], [-0.62, -3.15, 0.43], [0.36, 0.45, -2.45]]}, {"site": "O2", "mean": -2.38, "tensor": [[-2.95, 0, -0.91], [0, -1.77, 0], [-0.74, 0, -2.43]]}, {"site": "O3", "mean": -2.38, "tensor": [[-1.83, 0, 0], [0, -1.75, 0], [-0.12, 0, -3.57]]}, {"site": "O4", "mean": -2.4, "tensor": [[-2.32, 0.54, 0.32], [0.68, -2.89, -0.43], [0.33, -0.34, -1.99]]}]}, "structure": {"cell": {"a": 7.171, "b": 5.888, "c": 7.311, "beta": 115.43}, "sites": [["Ba", "2e", 0.1383, 0.25, 0.3659], ["Ba", "2e", 0.6263, 0.25, 0.8837], ["Fe", "2e", 0.6673, 0.25, 0.3403], ["Sc", "2e", 0.1079, 0.25, 0.8786], ["O", "2a", 0, 0, 0], ["O", "2e", 0.384, 0.25, 0.1695], ["O", "2e", 0.791, 0.25, 0.6225], ["O", "4f", 0.2297, 0.004, 0.7445]], "relaxed_in": "r²SCAN+U (U = 2.5 eV on Fe)", "starting_structure": "a guess, made by putting other elements into another crystal's structure, and relaxing or resizing it with learned potentials"}, "ground_state": {"method": "r²SCAN+U", "program": "dft", "energy_above_hull_meV_per_atom": 0, "magnetic_order": "antiferromagnetic"}, "run_times": {"this_property": ["HSE06 single point (36 atoms, 12 k-points, spin-polarised): 86 s on 16 vCPUs (Intel Xeon).", "HSE06 DFPT permittivity and Born charges with their ground state (36 atoms, 12 k-points, further k-points of its own for the field's response, spin-polarised): 31 min on 32 vCPUs (Intel Xeon).", "Together these used 17 vCPU-hours."]}}